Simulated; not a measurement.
{"material": "amorphous SiO₂/largely crystalline HfO₂ with an oxide layer of 75% Sm and 25% Ti", "family": "dipole layers between amorphous silica and largely crystalline hafnia", "design": {"dopant": "Ti", "codopant": "Sm", "share": 75}, "added_cations_1e14_per_cm2": {"Sm": 5.44, "Ti": 1.81}, "method": "Learned potentials made this structure. NEP89 quenched the two films, and PET-MAD relaxed them, and then, with every mass set to 25 u, melted the middle of the stack at 5000 K, held it at 3200 K for 4.5 ps, cooled it to 1400 K in 9 ps and then to 100 K, and relaxed it. r²SCAN in our DFT code at 500 eV (PAW, Γ point, dipole correction) then relaxed it for up to 12 steps, towards 0.12 eV/Å. Atoms tagged 0 stayed where the potentials put them, and those tagged 2 moved as one body. The undoped stacks' and crystalline oxides' values were calculated beforehand in our DFT code, with the same PAW files. A threshold shift is the vacuum step of a blank, which is the same stack with a layer of HfO₂, less this stack's. The learned potential is poor for open 4f shells, so it melted Y in place of Sm, and only the DFT relaxation tells the two apart. There Sm is trivalent, with its 4f electrons held in the core, so their levels are left out of the gap.", "check_against_measurements": "This method missed its check: for six elements, differences between mean shifts were 0.32 V off, where 0.25 was allowed and predicting no change gives 0.44. That supports a large change's direction, and not its size. The other quantities are unchecked. No measured shift was compared for Sm. Measured with Ti alone, in other stacks: about +0.25 V for 1 nm of its oxide (Maeng et al., Applied Physics Letters 96, 082905, 2010).", "limits": "There is no silicon channel, gate metal or fixed charge, and the layer was put at the interface by hand. The potentials have no explicit long-range electrostatics. PET-MAD's energies favour large dipoles more than r²SCAN's do, so it probably exaggerates differences between layers. The slab's free faces can set its gap. The melt's height is fixed by an assumed volume for each oxide, which the added thickness mostly repeats.", "note": "This is one small glass. Its step scatters from glass to glass by 0.6 to 1.2 V, depending on the layer, so only the mean of many is a prediction. A state's shares are as our DFT code divides it among the atoms, and another division would give other shares.", "caution": "Some of these results are doubtful; see the notes after them.", "zero_of_the_shifts": "The blank only adds HfO₂ to HfO₂, which should shift nothing, yet its vacuum step lies 0.26 ± 0.05 V from that of the stack with no layer, for an unknown cause. So the zero of these shifts is unsure by about that much, and those from the blank were mostly more negative than the measured ones.", "threshold_shift_of_all_cells_V": {"mean": -0.375, "standard_error": 0.073, "cells": 128, "mean_from_the_stack_with_no_layer": -0.11}, "r2SCAN": {"vacuum_step_hafnia_less_silica_eV": 0.949, "slab_gap_eV": 2.988, "highest_filled_state_shares": {"O": 0.94, "Si": 0.0, "Hf": 0.01, "Sm": 0.02, "Ti": 0.02}, "lowest_empty_state_shares": {"O": 0.66, "Si": 0.34, "Hf": 0.0, "Sm": 0.0, "Ti": 0.0}, "threshold_shift_V": -1.683, "largest_force_left_eV_per_angstrom": 0.118, "dopants": {"Sm": {"effective_coordination_number": 5.93, "oxygen_bond_angstrom": 2.364, "share_of_its_oxygens_on_Si": 0.33, "share_of_its_oxygens_on_Hf": 0.63}, "Ti": {"effective_coordination_number": 3.79, "oxygen_bond_angstrom": 1.825, "share_of_its_oxygens_on_Si": 0.12, "share_of_its_oxygens_on_Hf": 0.5}}, "Si_O_Si_bridges": 43, "oxygens_on_one_Si": 9, "O_O_bonds": 0}, "structure_from_the_learned_potentials": {"cell_angstrom": [10.5, 10.5, 29.0], "elements": "O O Si O O O O O O O Si O O O Si Si O O Si Si O O Si Si O O Si O Si Si O Si Si Si Si Si O Si Si O Si O Si O O O O O Si O O O O O O Si O O O O O O O Si O O Si O O O O O O Hf Hf Hf O O O Hf O O O O O Hf O O O Hf Hf Hf O O O Hf O O O O O Hf O O O O O O O Hf O O O O Hf O Hf O O Hf Hf O O O Hf O O O O O Hf O Hf Hf Hf Hf O Hf O O O Hf O Hf O Sm O O O O O O O O O Sm O Ti Sm Sm Sm O Ti Sm O", "tags": "101000101101001011110110100000111000111111111010111100001000001000010111221122212111221111121222212112122121221211111212211122222221111211122221111111111111111111111", "positions_angstrom": [[8.161, 8.703, 9.851], [10.096, 2.97, 5.952], [10.386, 9.986, 12.546], [10.276, 7.886, 8.075], [8.275, 9.634, 7.432], [0.673, 5.413, 7.194], [8.757, 5.416, 9.903], [6.567, 9.819, 5.287], [1.247, 7.017, 9.751], [1.245, 2.472, 12.564], [7.968, 6.648, 6.301], [1.915, 0.399, 20.047], [10.433, 0.871, 7.497], [6.603, 4.826, 8.293], [8.227, 8.199, 13.791], [10.237, 1.318, 5.942], [4.553, 5.4, 15.395], [7.502, 9.073, 18.217], [8.659, 1.968, 12.176], [1.364, 8.536, 10.441], [8.426, 7.992, 5.445], [3.904, 0.593, 10.329], [10.145, 6.63, 15.392], [3.906, 7.888, 7.851], [2.793, 8.839, 11.206], [9.047, 0.356, 5.318], [1.273, 0.52, 8.328], [5.052, 3.951, 6.472], [8.095, 9.594, 5.819], [8.754, 8.41, 8.384], [6.493, 6.818, 10.172], [4.133, 9.5, 10.541], [3.344, 2.026, 9.746], [2.573, 0.771, 5.788], [4.541, 2.48, 6.922], [5.128, 10.182, 5.952], [0.992, 1.44, 15.081], [1.817, 3.761, 11.746], [6.943, 8.249, 10.908], [9.265, 9.521, 13.657], [7.382, 5.872, 9.253], [7.056, 8.781, 14.752], [1.797, 1.414, 13.664], [3.094, 3.204, 10.817], [2.228, 4.9, 12.778], [2.347, 10.496, 7.223], [3.367, 1.557, 13.831], [4.578, 6.407, 7.702], [9.637, 3.971, 9.991], [0.594, 4.169, 10.646], [7.608, 7.933, 12.304], [7.34, 1.151, 12.496], [7.896, 7.128, 7.87], [5.435, 1.147, 6.634], [3.135, 2.264, 6.126], [9.962, 4.317, 6.914], [8.912, 2.852, 13.564], [4.354, 2.448, 8.529], [2.32, 7.533, 7.612], [6.473, 6.124, 5.944], [8.878, 5.3, 6.191], [1.109, 0.936, 5.107], [4.204, 8.603, 9.21], [0.96, 6.769, 8.088], [9.624, 3.639, 8.361], [4.681, 8.892, 6.838], [5.628, 5.337, 7.095], [1.855, 1.798, 9.094], [3.78, 10.468, 5.028], [9.822, 0.82, 11.849], [2.697, 3.725, 16.321], [1.115, 9.774, 9.367], [5.787, 5.64, 21.961], [7.042, 2.138, 23.542], [8.727, 4.029, 18.603], [5.777, 2.142, 19.872], [8.51, 5.642, 22.148], [5.788, 2.138, 21.96], [5.75, 0.389, 23.917], [5.326, 9.089, 16.102], [5.748, 7.394, 23.917], [2.12, 9.234, 18.074], [8.812, 3.596, 16.59], [2.188, 5.642, 18.186], [0.495, 3.89, 23.909], [9.626, 7.39, 22.436], [4.805, 9.436, 18.164], [9.982, 5.578, 18.474], [9.915, 7.413, 20.276], [3.294, 0.45, 18.492], [8.78, 0.222, 18.312], [7.044, 9.136, 23.542], [5.726, 7.357, 17.025], [3.262, 2.141, 22.157], [5.79, 9.135, 21.959], [9.624, 3.89, 22.434], [0.496, 0.389, 23.91], [7.193, 7.353, 20.007], [8.512, 9.139, 22.149], [4.57, 3.905, 20.312], [7.108, 0.676, 19.493], [4.374, 7.393, 22.447], [1.068, 7.448, 15.239], [8.191, 7.388, 23.966], [2.936, 3.89, 23.969], [4.727, 7.38, 20.136], [5.748, 3.892, 23.918], [9.875, 0.377, 20.278], [8.189, 3.89, 23.961], [1.787, 9.139, 23.542], [9.844, 3.845, 20.357], [0.494, 7.39, 23.91], [6.58, 2.836, 15.131], [7.417, 5.616, 18.17], [6.03, 5.625, 19.785], [4.837, 5.214, 18.145], [0.695, 2.12, 19.896], [0.538, 5.634, 21.953], [9.255, 7.206, 16.585], [1.788, 5.638, 23.541], [7.043, 5.64, 23.542], [10.034, 9.122, 18.312], [4.636, 0.384, 20.291], [0.207, 5.075, 15.373], [9.625, 0.391, 22.436], [3.26, 9.142, 22.157], [2.936, 0.39, 23.972], [3.26, 5.642, 22.155], [0.535, 2.138, 21.955], [8.191, 0.388, 23.964], [4.376, 0.391, 22.448], [9.813, 2.198, 18.389], [8.722, 7.381, 18.505], [0.838, 9.14, 19.84], [6.106, 9.135, 19.737], [4.376, 3.892, 22.445], [4.599, 2.206, 18.196], [3.201, 3.895, 18.445], [1.878, 3.895, 20.034], [0.537, 9.135, 21.955], [8.508, 2.139, 22.148], [1.789, 2.139, 23.541], [2.934, 7.39, 23.97], [0.906, 5.725, 19.869], [9.203, 6.951, 14.063], [3.471, 7.413, 18.301], [5.636, 9.188, 11.127], [5.757, 0.446, 15.684], [8.846, 0.617, 16.428], [3.241, 0.486, 16.496], [0.184, 8.741, 11.537], [1.32, 10.341, 13.262], [3.578, 8.377, 15.635], [1.968, 7.456, 20.018], [7.092, 3.698, 19.762], [2.432, 5.572, 14.857], [8.732, 2.95, 10.837], [5.91, 5.686, 16.47], [7.594, 0.693, 14.674], [1.742, 9.55, 15.811], [4.392, 2.172, 15.601], [1.931, 2.158, 18.221], [8.006, 3.859, 14.97], [0.539, 2.973, 16.445], [7.267, 5.464, 15.216]]}, "structure_after_r2SCAN": {"cell_angstrom": [10.5, 10.5, 29.0], "elements": "O O Si O O O O O O O Si O O O Si Si O O Si Si O O Si Si O O Si O Si Si O Si Si Si Si Si O Si Si O Si O Si O O O O O Si O O O O O O Si O O O O O O O Si O O Si O O O O O O Hf Hf Hf O O O Hf O O O O O Hf O O O Hf Hf Hf O O O Hf O O O O O Hf O O O O O O O Hf O O O O Hf O Hf O O Hf Hf O O O Hf O O O O O Hf O Hf Hf Hf Hf O Hf O O O Hf O Hf O Sm O O O O O O O O O Sm O Ti Sm Sm Sm O Ti Sm O", "tags": "101000101101001011110110100000111000111111111010111100001000001000010111221122212111221111121222212112122121221211111212211122222221111211122221111111111111111111111", "positions_angstrom": [[8.11, 8.74, 9.812], [10.096, 2.97, 5.952], [10.337, 9.873, 12.384], [10.276, 7.886, 8.075], [8.275, 9.634, 7.432], [0.673, 5.413, 7.194], [8.719, 5.39, 9.921], [6.567, 9.819, 5.287], [1.265, 6.955, 9.721], [1.309, 2.331, 12.435], [7.968, 6.648, 6.301], [1.89, 0.307, 19.917], [10.433, 0.871, 7.497], [6.603, 4.826, 8.293], [8.143, 8.133, 13.673], [10.237, 1.318, 5.942], [4.585, 5.009, 15.331], [7.497, 9.02, 18.084], [8.66, 1.837, 12.051], [1.358, 8.482, 10.395], [8.426, 7.992, 5.445], [3.852, 0.586, 10.314], [9.947, 6.482, 15.213], [3.906, 7.888, 7.851], [2.775, 8.775, 11.174], [9.047, 0.356, 5.318], [1.273, 0.52, 8.328], [5.052, 3.951, 6.472], [8.095, 9.594, 5.819], [8.754, 8.41, 8.384], [6.429, 6.853, 10.08], [4.092, 9.501, 10.537], [3.334, 2.029, 9.739], [2.573, 0.771, 5.788], [4.541, 2.48, 6.922], [5.128, 10.182, 5.952], [1.188, 1.208, 14.898], [1.805, 3.702, 11.714], [6.883, 8.269, 10.843], [9.252, 9.414, 13.522], [7.36, 5.866, 9.268], [6.97, 8.771, 14.572], [1.9, 1.195, 13.445], [3.104, 3.237, 10.765], [2.19, 4.834, 12.745], [2.347, 10.496, 7.223], [3.482, 1.27, 13.526], [4.578, 6.407, 7.702], [9.613, 3.943, 9.993], [0.566, 4.13, 10.64], [7.551, 7.853, 12.188], [7.345, 1.013, 12.326], [7.896, 7.128, 7.87], [5.435, 1.147, 6.634], [3.135, 2.264, 6.126], [9.962, 4.317, 6.914], [8.997, 2.668, 13.449], [4.354, 2.448, 8.529], [2.32, 7.533, 7.612], [6.473, 6.124, 5.944], [8.878, 5.3, 6.191], [1.109, 0.936, 5.107], [4.191, 8.632, 9.189], [0.96, 6.769, 8.088], [9.624, 3.639, 8.361], [4.681, 8.892, 6.838], [5.628, 5.337, 7.095], [1.85, 1.808, 9.07], [3.78, 10.468, 5.028], [9.811, 0.7, 11.645], [2.558, 3.573, 16.136], [1.142, 9.754, 9.344], [5.733, 5.546, 21.75], [6.988, 2.044, 23.331], [8.622, 3.925, 18.428], [5.731, 2.072, 19.668], [8.456, 5.548, 21.936], [5.734, 2.045, 21.749], [5.696, 0.295, 23.706], [5.036, 9.148, 15.954], [5.694, 7.301, 23.705], [2.071, 9.199, 17.984], [8.506, 3.362, 16.436], [2.033, 5.49, 17.902], [0.441, 3.797, 23.697], [9.572, 7.296, 22.224], [4.776, 9.315, 18.014], [9.86, 5.475, 18.233], [9.848, 7.312, 20.062], [3.275, 0.355, 18.339], [8.801, 0.12, 18.151], [6.99, 9.043, 23.331], [5.672, 7.35, 16.651], [3.208, 2.047, 21.945], [5.736, 9.042, 21.748], [9.57, 3.796, 22.223], [0.442, 0.296, 23.698], [7.133, 7.24, 19.788], [8.458, 9.046, 21.937], [4.503, 3.812, 20.096], [7.089, 0.674, 19.232], [4.32, 7.299, 22.235], [0.853, 7.312, 15.129], [8.137, 7.295, 23.754], [2.882, 3.797, 23.757], [4.686, 7.315, 19.968], [5.694, 3.799, 23.706], [9.829, 0.243, 20.028], [8.135, 3.796, 23.75], [1.733, 9.045, 23.331], [9.807, 3.797, 20.146], [0.44, 7.296, 23.698], [6.544, 2.753, 14.679], [7.286, 5.516, 17.938], [5.936, 5.533, 19.611], [4.722, 5.201, 17.981], [0.676, 2.004, 19.693], [0.484, 5.54, 21.741], [9.027, 7.108, 16.36], [1.734, 5.544, 23.33], [6.989, 5.546, 23.331], [10.037, 8.976, 18.065], [4.599, 0.308, 20.071], [-0.072, 4.914, 15.186], [9.571, 0.297, 22.225], [3.206, 9.049, 21.945], [2.881, 0.297, 23.76], [3.206, 5.548, 21.944], [0.48, 2.044, 21.743], [8.137, 0.295, 23.752], [4.322, 0.297, 22.236], [9.732, 2.135, 18.246], [8.648, 7.29, 18.308], [0.801, 9.018, 19.662], [6.067, 9.034, 19.569], [4.322, 3.799, 22.234], [4.537, 2.131, 17.977], [3.116, 3.792, 18.19], [1.824, 3.762, 19.772], [0.483, 9.042, 21.743], [8.454, 2.046, 21.937], [1.735, 2.046, 23.329], [2.88, 7.297, 23.758], [0.789, 5.583, 19.641], [9.085, 6.846, 13.854], [3.399, 7.274, 18.058], [5.588, 9.199, 11.113], [5.873, 0.433, 15.756], [9.26, 0.497, 16.254], [3.392, 0.132, 16.262], [0.103, 8.603, 11.397], [1.302, 10.195, 13.004], [3.337, 8.049, 15.638], [1.878, 7.299, 19.81], [7.028, 3.647, 19.613], [2.41, 5.558, 14.874], [8.699, 2.885, 10.761], [5.926, 5.641, 16.311], [7.684, 0.599, 14.6], [1.411, 9.426, 15.805], [4.398, 2.158, 15.374], [1.88, 1.943, 17.981], [7.959, 3.789, 14.742], [0.337, 2.73, 16.191], [7.218, 5.385, 14.985]]}, "notes_on_the_results": {"known_limit": "Where our DFT code holds a lanthanide's 4f shell in the core, it uses pslibrary's PAW files with an added f projector. That projector was set by agreement with VASP, so a repeat in VASP isn't wholly independent. "}, "run_times": ["melt and quench of 2 cells with the learned potential PET-MAD, 64 runs (165 atoms): 2,816 to 5,030 s each on 4 vCPUs (AMD EPYC, Intel Xeon).", "r²SCAN relaxation in our DFT code, 128 runs (165 atoms): 167 to 1,316 s each on 16 vCPUs (AMD EPYC, Intel Xeon).", "HSE06 single point in our DFT code, 4 runs (165 atoms): 504 to 948 s each on 16 vCPUs (AMD EPYC, Intel Xeon)."]}